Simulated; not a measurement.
{"formula": "PdAg4Au4", "space_group": "I4/mmm", "property": "relaxed structure and formation energy", "method": {"name": "r²SCAN", "program": "dft", "known_error": "On alloys and other crystals with few anions or none in our tests, it missed measured formation enthalpies by 0.05 eV per atom and volumes by 1.5% on average. Its competing phases and elements may have used any of our builds. Put on one zero, their energies agreed within 0.13 meV per atom in nine of ten, but about one magnetic run in fifty ended in another state."}, "notes": ["A learned potential took the relaxation's first steps, and DFT finished it. No distortion of lower symmetry was looked for, except any that an order of spins or orbitals brings, so the crystal may be unstable against one.", "The values with spin–orbit coupling rest on a further run, with no atom moved. All the others leave it out.", "The hull is built from a list of measured and predicted phases of these elements, in the same method. Most of those were relaxed by a learned potential and then loosely by DFT, which in a few left the potential's cell as it was.", "In our tests the cohesive energies of 22 transition metals missed by 0.4 eV per atom on average, and a compound carries its elements' errors in proportion.", "The states at the Fermi level are averaged over about 0.1 eV.", "The formation energy is relative to fcc Pd (ferromagnetic in r²SCAN, unlike the real metal; the moments lower that metal by about 10 meV per Pd atom), fcc Ag and fcc Au.", "Our list of phases has no other structure of this formula, so none was compared."], "structure": {"cell": {"a": 8.689, "c": 4.064}, "sites": [["Pd", "2a", 0, 0, 0], ["Ag", "8i", 0.3326, 0, 0], ["Au", "8h", 0.3345, 0.3345, 0]], "relaxed_in": "r²SCAN", "before_relaxation": {"source": "a calculated one from the Alexandria database", "space_group": "I4/mmm", "cell": {"a": 8.764, "c": 4.121}, "sites": [["Pd", "2a", 0, 0, 0], ["Ag", "8i", 0.3322, 0, 0], ["Au", "8h", 0.3346, 0.3346, 0]]}}, "values": {"formation_energy_eV_per_atom": -0.094, "energy_above_hull_meV_per_atom": 5, "cohesive_energy_eV_per_atom": 3.35, "band_gap_eV": 0.0, "states_at_fermi_level_per_eV_per_atom": 0.24, "unenhanced_sommerfeld_coefficient_mJ_per_K2_per_mol_of_atoms": 0.57, "density_g_per_cm3": 14.35, "volume_Å3_per_atom": 17.05, "magnetic_order": "none", "formation_energy_with_spin_orbit_eV_per_atom": -0.094, "band_gap_with_spin_orbit_eV": 0.0, "states_at_fermi_level_with_spin_orbit_per_eV_per_atom": 0.25, "dimensions_of_bonding": 3, "is_polar": false, "nearest_neighbours_Å": {"Ag–Au": 2.88, "Pd–Au": 2.88}, "neighbours": {"Pd": "8 Au at 2.88 Å and 4 Ag at 2.89 Å [cuboctahedron]", "Ag": "6 Au (4 at 2.88 and 2 at 2.91 Å), 1 Pd at 2.89 Å and 5 Ag (4 at 2.89 and 1 at 2.91 Å) [cuboctahedron]", "Au": "2 Pd at 2.88 Å, 4 Au (2 at 2.88 and 2 at 2.90 Å) and 6 Ag (4 at 2.88 and 2 at 2.91 Å) [cuboctahedron]"}, "lowest_mixture_of_other_formulas": [{"formula": "PdAg6Au5", "space_group": "Immm", "share_of_atoms": 0.667, "formation_energy_eV_per_atom": -0.095, "structure_is_from": "Alexandria"}, {"formula": "PdAgAu2", "space_group": "P4/mmm", "share_of_atoms": 0.222, "formation_energy_eV_per_atom": -0.122, "structure_is_from": "Alexandria"}, {"formula": "AgAu", "space_group": "P4/mmm", "share_of_atoms": 0.111, "formation_energy_eV_per_atom": -0.079, "structure_is_by_analogy": true}], "energy_above_that_mixture_meV_per_atom": 5}, "notes_on_the_results": {"notes": ["The relaxed crystal is itself among the listed phases, one from Alexandria.", "No lower state came from starting with parallel spins."]}, "run_times": {"relaxation_and_ground_state": ["The learned potential PET-MAD, first guess at the structure, which DFT may not use (9 atoms): 11 s on 4 vCPUs (AMD EPYC).", "r²SCAN single point, 5 runs (9 atoms): from 5 s (192 k-points, light settings) to 31 s (648 k-points) on 4 vCPUs (Intel Xeon), summing to 67 s.", "r²SCAN relaxation (9 atoms, 320 k-points, 5 steps): 17 s on 4 vCPUs (Intel Xeon 6975P-C).", "r²SCAN single point with band energies (9 atoms, 320 k-points, bands at 150 k-points): 44 s on 4 vCPUs (Intel Xeon Platinum 8488C).", "r²SCAN single point with density of states (9 atoms, 192 k-points, 1,536-point k-mesh for the density of states): 17 s on 4 vCPUs (Intel Xeon 6975P-C).", "r²SCAN+SOC single point with density of states (9 atoms, 192 k-points, 1,536-point k-mesh for the density of states): 3 s on one H100 GPU.", "Together these used 10 vCPU-minutes and 3 s of an H100."]}}